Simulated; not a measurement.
{"formula": "La2CoGe", "space_group": "P2_1/m", "property": "altermagnetism and spin splitting", "method": {"name": "r²SCAN", "program": "dft", "known_error": "Its classing of a given order agreed with a second analysis for all 137 antiferromagnets in our tests, so it is as sure as the calculated order and structure."}, "notes": ["These values belong to the calculated collinear order, which may well not be the real one, and another order would have others.", "The remaining notes are on the crystal's structure and ground state.", "r²SCAN puts the magnetic metals Cr, Fe and Co too low in energy beside many of their compounds, so one that has been made can seem unstable, most of all where that element is among its competing phases.", "r²SCAN can give a metal moments that are too large, or that the real one lacks, and can choose the wrong order."], "caution": "The crystal's structure or ground state is in some doubt; see the notes after the results.", "structure": {"cell": {"a": 6.152, "b": 4.292, "c": 8.437, "beta": 111.31}, "sites": [["La", "2e", 0.1935, 0.25, 0.4178], ["La", "2e", 0.7108, 0.25, 0.9402], ["Co", "2e", 0.1586, 0.25, 0.7798], ["Ge", "2e", 0.6413, 0.25, 0.2928]], "relaxed_in": "r²SCAN", "starting_structure": "a guess, made by putting other elements into a known structure and scaling its cell"}, "values": {"is_altermagnet": false, "largest_spin_moment_within_a_sphere_μB": 1.59}, "ground_state": {"method": "r²SCAN", "program": "dft", "energy_above_hull_meV_per_atom": 170, "magnetic_order": "antiferromagnetic", "kind_of_order_is_decided_in_this_method": false}, "notes_on_the_results": {"notes": ["In the calculated order, spins are parallel out to 4.29 Å, and opposed in all of the Co–Co pairs at 4.90 Å and in all at 4.97 Å. The real crystal's pattern can be another.", "It isn't an altermagnet, since an inversion takes one spin's atoms to the other's, which makes the two spins' bands the same at every k-point. None of the orders that were searched is one.", "The remaining notes are on the crystal's structure and ground state.", "Started from a learned potential's guess instead, DFT relaxes the crystal into another form, with space group P2_1/m and 25.95 Å³ per atom, which is 9 meV per atom lower, and which the energy above the hull doesn't count.", "A non-collinear magnetic order, of which none was calculated, is likely to be lower."]}}